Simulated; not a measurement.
{"formula": "Sc2O(TeO3)2", "space_group": "C2/c", "property": "large polarons", "method": {"name": "r²SCAN, by Fröhlich's model and Feynman's solution of it, from the band masses, the Born charges and the vibrations at Γ", "program": "dft", "known_error": "In our tests on six simple semiconductors and halides, the electrons' coupling lay within 20% of the value that follows from measurements in five (listed by Devreese, arXiv:cond-mat/0004497) and was half of it in CuCl (whose measured phonon we took from memory), and holes, edges of d or f bands and compounds of Pb, Bi or Po weren't tested."}, "notes": ["The values leave out spin–orbit coupling.", "The remaining notes are on the crystal's structure and ground state.", "The gap in r²SCAN is typically 20 to 30% too narrow, by our tests."], "structure": {"cell": {"a": 9.273, "b": 8.039, "c": 9.933, "beta": 115.13}, "sites": [["Sc", "8f", 0.131, 0.0734, 0.4396], ["Te", "8f", 0.2154, 0.2549, 0.8009], ["O", "4e", 0, 0.9455, 0.25], ["O", "8f", 0.0992, 0.118, 0.0732], ["O", "8f", 0.1942, 0.4296, 0.0786], ["O", "8f", 0.2209, 0.2846, 0.3563]], "relaxed_in": "r²SCAN", "starting_structure": "a calculated one from the Alexandria database"}, "values": {"electron_frohlich_coupling": null, "electron_polaron_binding_meV": null, "electron_polaron_mass_m_e": null, "hole_frohlich_coupling": null, "hole_polaron_binding_meV": null, "hole_polaron_mass_m_e": null, "mean_longitudinal_polar_phonon_meV": null}, "ground_state": {"method": "r²SCAN", "program": "dft", "energy_above_hull_meV_per_atom": 80, "magnetic_order": "none"}, "notes_on_the_results": {"notes": ["A vibration at Γ is imaginary, at 52i cm⁻¹, so the crystal would distort. That vibration's kinetic energy is 90% O. The model can't be solved with that vibration. ε∞, which doesn't depend on the vibrations, is 4.01."]}, "run_times": {"this_property": ["r²SCAN DFPT Γ-point phonons, permittivity and Born charges with their ground state (22 atoms, 36 k-points, further k-points of its own for the field's response): 72 s on 16 vCPUs (Intel Xeon).", "r²SCAN single point with band energies, 2 runs (22 atoms, 36 k-points): 25 s (bands at 105 k-points) and 61 s (bands at 393 k-points) on 16 vCPUs (Intel Xeon).", "r²SCAN single point with band energies (22 atoms, 36 k-points, bands at 1 k-point): 11 s on 4 vCPUs (Intel Xeon).", "Together these used 43 vCPU-minutes."]}}